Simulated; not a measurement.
{"formula": "Ba2PtGaO6", "space_group": "R-3m", "property": "electric field gradients and quadrupole couplings", "method": {"name": "r²SCAN", "program": "dft", "known_error": "In our tests on 74 crystals, none a known magnet or with a U, 83 quadrupole couplings lay typically 10% from the measured ones, but small ones can be far off, and in four salts with nearly degenerate d orbitals Fe's Mössbauer splittings were mostly 1.6 to 3 times too large."}, "notes": ["The gradients are for atoms at rest. Vzz is the tensor's principal value of largest size. A coupling is the size of eQVzz/h, for the isotope's tabulated quadrupole moment Q (Stone, IAEA, INDC(NDS)-0833, 2021). A site's number counts its element's sites in the structure's order.", "Spin–orbit coupling is left out, which can move the gradients at and beside Pt. In our tests it moved some heavy elements' by next to nothing, and Bi's in Bi₂Se₃ by over half.", "The gradients are those of the magnetic state, whose order, uneven filling of the orbitals or slight distortion can give a site a gradient or an asymmetry that the structure's symmetry forbids. Where it makes a site's atoms differ, the largest is given. An NQR line leaves out the hyperfine field of that order, which would split it.", "The remaining notes are on the crystal's structure and ground state.", "Without a U, r²SCAN can turn an insulating oxide or halide with moments into a metal.", "The magnetic orders were compared without spin–orbit coupling, which is strong on Pt, and can change which is lowest.", "r²SCAN can give a metal moments that are too large, or that the real one lacks, and can choose the wrong order."], "caution": "Some of these results are doubtful; see the notes after them.", "values": {"sites": {"Ba1": {"Vzz_1e21_V_per_m2": 5.1, "asymmetry": 0.0, "isotope": "137Ba", "quadrupole_coupling_size_MHz": 29.1, "highest_NQR_line_MHz": 14.5}, "Ba2": {"Vzz_1e21_V_per_m2": 3.96, "asymmetry": 0.0, "isotope": "137Ba", "quadrupole_coupling_size_MHz": 22.6, "highest_NQR_line_MHz": 11.3}, "Pt1": {"Vzz_1e21_V_per_m2": null}, "Pt2": {"Vzz_1e21_V_per_m2": null}, "Ga": {"Vzz_1e21_V_per_m2": 0.29, "asymmetry": 0.0, "Vzz_axis": "along c", "isotope": "69Ga", "quadrupole_coupling_size_MHz": 1.19, "highest_NQR_line_MHz": 0.593}, "O1": {"Vzz_1e21_V_per_m2": 9.4, "asymmetry": 0.47, "isotope": "17O", "quadrupole_coupling_size_MHz": 5.82, "highest_NQR_line_MHz": 1.68}, "O2": {"Vzz_1e21_V_per_m2": 14.3, "asymmetry": 0.16, "isotope": "17O", "quadrupole_coupling_size_MHz": 8.86, "highest_NQR_line_MHz": 2.64}}}, "structure": {"cell": {"a": 5.738, "c": 28.661}, "sites": [["Ba", "6c", 0, 0, 0.1273], ["Ba", "6c", 0, 0, 0.2864], ["Pt", "3a", 0, 0, 0], ["Pt", "3b", 0, 0, 0.5], ["Ga", "6c", 0, 0, 0.4069], ["O", "18h", 0.1519, 0.8481, 0.4552], ["O", "18h", 0.1639, 0.8361, 0.04]], "relaxed_in": "r²SCAN", "starting_structure": "a calculated one from the Alexandria database"}, "ground_state": {"method": "r²SCAN", "program": "dft", "energy_above_hull_meV_per_atom": 40, "magnetic_order": "ferromagnetic"}, "notes_on_the_results": {"notes": ["In 10²¹ V/m², Vzz comes out as +4.57 (asymmetry 0.00) at Pt1 and −14.6 (asymmetry 0.00) at Pt2. That isn't given as a value, since it's what is left of large parts that cancel, on which our codes have disagreed.", "By Löwdin's projections, Ga's p orbital along the axis of Vzz holds 0.46 electrons, and the two across it 0.46 each on average. These counts move charge from anions to cations, so they compare only between sites with like neighbours, and to about 0.03 electron. In our tests an imbalance of under 0.2 electron followed the gradient poorly.", "At Ba1, Ba2, O1 and O2, a coarser mesh of k-points may change the gradient by up to a quarter, or by 0.04 × 10²¹ V/m² where it is small.", "The remaining notes are on the crystal's structure and ground state.", "The Pt ions lie on a symmetry axis and, by a rough count from the net moment, may have their d level partly filled. Uniform strains that split it led to no clearly lower state, but no run started from a Jahn–Teller distortion that alternates from ion to ion. So r²SCAN could have missed a gap that needs such a distortion, or an order of the orbitals or charges."]}, "run_times": {"this_property": ["r²SCAN single point with electric field gradients, 2 runs (20 atoms, spin-polarised): 37 s (392 k-points) and 52 s (864 k-points) on 16 vCPUs (AMD EPYC).", "r²SCAN single point (20 atoms, 800 k-points, spin-polarised): 77 s on 16 vCPUs (AMD EPYC).", "Together these used 44 vCPU-minutes."]}}